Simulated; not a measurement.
{"formula": "La8GeSe4S3", "space_group": "R-3m", "property": "band gap", "method": {"name": "HSE06, without phonons or spin–orbit coupling", "program": "dft", "known_error": "In our tests HSE06 closed several narrow gaps, of up to 0.3 eV, and an optical one of 0.75 eV. A zero can also be false where the real crystal has a lower symmetry."}, "notes": ["The calculation keeps the crystal's symmetry, so it could miss a gap that needs orbitals or charges to order, or atoms to pair."], "structure": {"cell": {"a": 8.488, "c": 21.102}, "sites": [["La", "6c", 0, 0, 0.2559], ["La", "18h", 0.1655, 0.8345, 0.5879], ["Ge", "3a", 0, 0, 0], ["Se", "3b", 0, 0, 0.5], ["Se", "9d", 0.5, 0, 0.5], ["S", "9e", 0.5, 0, 0]], "relaxed_in": "r²SCAN+rVV10", "starting_structure": "a calculated one from the Alexandria database"}, "values": {"band_gap_eV": 0.0}, "ground_state": {"method": "r²SCAN+rVV10", "program": "dft", "energy_above_hull_meV_per_atom": 9, "band_gap_eV": 0.0, "magnetic_order": "none"}, "run_times": {"this_property": ["HSE06 single point with band energies (16 atoms, 50 k-points, bands at 6 k-points): 90 s on 16 vCPUs (Intel Xeon)."]}}